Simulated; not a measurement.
{"material": "Nb₃Ir on Si(111)", "family": "metallic compounds on silicon and germanium", "design": {"semiconductor": "Si", "face": "(111)", "contact": "Nb3Ir"}, "name": "Nb₃Ir on Si(111)", "semiconductor": "Si", "semiconductor_face": "(111)", "contact": "Nb3Ir", "contact_structure": "relaxed from COD 4124664", "contact_space_group": "Pm-3n", "spin": "none, so any magnetic order is left out", "terminating_element": null, "segregated_element": null, "method": "Periodic cells of alternating semiconductor and contact, each with two interfaces and its own orientation of the contact, which takes the strain. The learned potential PET-MAD chose each cell's endings and arrangement. Our DFT code then relaxed all but the semiconductor's middle in r²SCAN (PAW, 480 eV). A barrier joins r²SCAN's Fermi level to the bulk's HSE06 band edges through the electrostatic potential in that middle, with spin–orbit coupling in the valence edge. It and the interface energy are means of the cell's two interfaces. The interface energy is against the bulk semiconductor and the strained contact, whose strain energy is the learned potential's, at the chemical potentials given, which are in the middle of any range that is left free, and against the pure element for any added atoms. That with no reservoir has each cell at the potentials that favour it least, of those that the two crystals allow. A relaxation has settled once its forces are under 0.12 eV/Å and the next step promises under 0.03 eV, or once they are under 0.35 eV/Å and two steps have gained under 0.03 eV.", "check_against_measurements": {"summary": "This method failed its comparison with measurements on such contacts. Against published barriers of 12 compound contacts on Si and Ge, half of them sputtered nitrides and most with one reading, it was 0.30 eV off (root mean square). The difference between two contacts was 0.36 eV off, which is worse than the 0.26 eV of predicting none, and had the right sign in only 7 of 18 pairs that differ by 0.2 eV or more. Three of the nitrides, including the worst miss, had an amorphous layer at the interface, which the calculation lacks, but it fails without them too. SiGe and interface energies are unchecked. So these values are this method's, and aren't known to be a real contact's.", "properties": {}}, "notes": ["every interface is clean and at 0 K; the search lets the outer 3 to 4 Å of each crystal mix, which for a reactive metal can take up most or all of the contact, as that may be only 11 Å thick", "the search is short and can miss the lowest arrangement, and the barriers have no image lowering or band bending", "the k-mesh is shifted to leave out the zone's centre, so states at a band's very edge aren't sampled; a negative barrier means that the Fermi level lies in the band, and its size is rough", "VASP supplied the band edges' small steps from the k-mesh to the true extrema, and the spin–orbit shift"], "caution": "Some of these results are doubtful; see the notes after them.", "electron_barrier_eV": 0.31, "hole_barrier_eV": 0.81, "hse06_band_gap_eV": 1.12, "interface_energy_J_per_m2": 0.17, "interface_energy_with_no_reservoir_J_per_m2": 0.52, "values_are": "means over the cells", "cells_without_a_result": 0, "barrier_standard_error_eV": 0.14, "barrier_standard_error_is": "from the difference between a cell's two interfaces", "chemical_potentials_against_the_elements_eV": {"Si": 0.0, "Nb": -0.33, "Ir": -0.98}, "cells": [{"contact_face": "(111)", "contact_strains_percent": [5.6, 5.6], "area_angstrom2": 51.3, "formula": "Ir13Nb28Si63", "electron_barrier_eV": 0.37, "hole_barrier_eV": 0.75, "interface_energy_J_per_m2": 0.14, "rough_electron_barriers_at_the_semiconductors_upper_and_lower_faces_from_the_field_in_its_middle_eV": [0.51, 0.23], "depth_of_the_deepest_atom_whose_bonding_differs_from_the_bulks_angstrom": 4.0, "k_mesh": [4, 4, 1], "largest_force_eV_per_angstrom": 0.079, "relaxation_settled": true, "thickest_mixed_layer_angstrom": 2.2, "contact_atoms": 41, "contact_atoms_over_3.6_angstrom_from_the_semiconductors": 21, "structure_from_the_learned_potential": {"lattice_angstrom": [[7.693, 0.0, 0.0], [-3.846, 6.662, 0.0], [-2.095, -1.264, 37.562]], "species": ["Ir", "Nb", "Nb", "Nb", "Ir", "Nb", "Nb", "Nb", "Si", "Ir", "Si", "Si", "Ir", "Si", "Si", "Nb", "Si", "Si", "Si", "Si", "Si", "Si", "Si", "Si", "Si", "Si", "Si", "Si", "Si", "Si", "Si", "Si", "Si", "Si", "Si", "Si", "Si", "Si", "Si", "Si", "Si", "Si", "Si", "Si", "Si", "Si", "Si", "Si", "Si", "Si", "Si", "Si", "Si", "Si", "Si", "Si", "Si", "Si", "Si", "Si", "Si", "Si", "Si", "Si", "Si", "Si", "Si", "Ir", "Ir", "Si", "Si", "Si", "Si", "Si", "Si", "Si", "Ir", "Nb", "Nb", "Nb", "Ir", "Nb", "Nb", "Nb", "Ir", "Nb", "Nb", "Nb", "Ir", "Nb", "Nb", "Nb", "Ir", "Nb", "Nb", "Nb", "Ir", "Nb", "Nb", "Nb", "Ir", "Nb", "Nb", "Nb"], "cartesian_positions_angstrom": [[1.69, 5.626, -15.536], [6.347, 1.689, -15.048], [3.657, 3.516, -14.967], [-1.136, 5.022, -14.932], [1.66, 1.184, -14.469], [0.948, 3.938, -13.396], [4.421, 0.501, -13.326], [3.712, 5.83, -13.231], [-0.313, 1.716, -12.738], [5.646, 3.346, -12.717], [3.323, 3.062, -12.445], [-1.33, 5.581, -12.378], [1.877, 1.203, -11.682], [1.725, 5.558, -11.414], [5.647, 2.275, -10.598], [4.272, 4.884, -10.552], [3.955, 0.597, -10.524], [1.988, 3.353, -10.506], [-0.161, 0.692, -10.5], [5.755, 3.286, -8.359], [0.002, 6.66, -8.254], [3.885, 6.635, -8.208], [1.864, 3.3, -8.182], [3.832, 4.382, -7.504], [-0.056, 4.435, -7.489], [5.771, 1.077, -7.447], [1.943, 1.086, -7.432], [1.923, 1.11, -5.104], [0.0, 4.442, -5.104], [5.77, 1.11, -5.104], [3.846, 4.442, -5.104], [3.846, 2.221, -4.318], [1.923, 5.552, -4.318], [0.0, 2.221, -4.318], [-1.923, 5.552, -4.318], [3.846, 2.221, -1.963], [1.923, 5.552, -1.963], [0.0, 2.221, -1.963], [-1.923, 5.552, -1.963], [-1.923, 3.331, -1.178], [-3.846, 6.662, -1.178], [1.923, 3.331, -1.178], [0.0, 6.662, -1.178], [-1.923, 3.331, 1.178], [-3.846, 6.662, 1.178], [1.923, 3.331, 1.178], [0.0, 6.662, 1.178], [0.0, 4.442, 1.963], [1.923, 1.11, 1.963], [3.846, 4.442, 1.963], [5.77, 1.11, 1.963], [0.0, 4.442, 4.318], [1.923, 1.11, 4.318], [3.846, 4.442, 4.318], [5.77, 1.11, 4.318], [1.923, 5.552, 5.104], [3.846, 2.221, 5.104], [-1.923, 5.552, 5.104], [0.0, 2.221, 5.104], [1.811, 5.498, 7.429], [-0.06, 2.242, 7.45], [3.868, 2.191, 7.447], [-2.04, 5.557, 7.552], [1.928, 3.276, 8.104], [7.547, 0.039, 8.184], [-0.015, 6.654, 8.365], [-1.918, 3.316, 8.428], [1.981, 6.268, 9.982], [-1.404, 5.258, 10.039], [5.146, 1.847, 10.189], [2.256, 3.696, 10.366], [-3.494, 6.366, 10.641], [-0.003, 3.808, 11.339], [1.204, 1.792, 11.43], [0.185, 6.524, 11.6], [5.196, 3.985, 11.792], [3.528, 2.281, 11.876], [6.499, 1.534, 12.52], [2.38, 5.109, 12.637], [-2.245, 6.358, 12.874], [-0.399, 4.296, 13.618], [1.545, 2.146, 14.13], [4.463, 0.513, 14.148], [4.322, 3.781, 14.239], [3.449, 6.568, 14.834], [-1.346, 6.034, 15.603], [-1.328, 2.686, 15.533], [1.477, 4.404, 15.535], [3.431, 2.143, 16.264], [4.38, 4.95, 16.988], [0.569, 1.566, 16.966], [1.548, 6.613, 16.982], [-0.406, 4.35, 17.696], [2.498, 3.783, 18.394], [2.488, 0.513, 18.418], [5.341, 2.15, 18.4], [3.442, 6.587, 19.088], [0.556, 2.728, 19.82], [0.54, 5.994, 19.783], [-2.293, 4.353, 19.832], [3.446, 2.158, 20.523], [6.369, 1.557, 21.254], [2.476, 4.955, 21.259], [-2.39, 6.563, 21.267]]}, "structure_relaxed_in_r2scan": {"lattice_angstrom": [[7.693, 0.0, 0.0], [-3.846, 6.662, 0.0], [-2.056, -1.121, 37.509]], "species": ["Ir", "Nb", "Nb", "Nb", "Ir", "Nb", "Nb", "Nb", "Si", "Ir", "Si", "Si", "Ir", "Si", "Si", "Nb", "Si", "Si", "Si", "Si", "Si", "Si", "Si", "Si", "Si", "Si", "Si", "Si", "Si", "Si", "Si", "Si", "Si", "Si", "Si", "Si", "Si", "Si", "Si", "Si", "Si", "Si", "Si", "Si", "Si", "Si", "Si", "Si", "Si", "Si", "Si", "Si", "Si", "Si", "Si", "Si", "Si", "Si", "Si", "Si", "Si", "Si", "Si", "Si", "Si", "Si", "Si", "Ir", "Ir", "Si", "Si", "Si", "Si", "Si", "Si", "Si", "Ir", "Nb", "Nb", "Nb", "Ir", "Nb", "Nb", "Nb", "Ir", "Nb", "Nb", "Nb", "Ir", "Nb", "Nb", "Nb", "Ir", "Nb", "Nb", "Nb", "Ir", "Nb", "Nb", "Nb", "Ir", "Nb", "Nb", "Nb"], "cartesian_positions_angstrom": [[1.596, 5.51, -15.554], [6.223, 1.605, -15.046], [3.566, 3.448, -14.952], [-1.173, 4.857, -15.011], [1.629, 1.05, -14.401], [0.817, 3.871, -13.339], [4.393, 0.382, -13.328], [3.625, 5.748, -13.251], [-0.447, 1.609, -12.728], [5.536, 3.292, -12.713], [3.218, 2.893, -12.476], [-1.456, 5.518, -12.473], [1.794, 1.045, -11.661], [1.669, 5.53, -11.392], [5.576, 2.232, -10.58], [4.016, 4.763, -10.489], [3.892, 0.551, -10.522], [1.781, 3.257, -10.616], [-0.252, 0.584, -10.483], [5.789, 3.285, -8.367], [0.03, 6.626, -8.248], [3.894, 6.676, -8.18], [1.956, 3.335, -8.274], [3.906, 4.424, -7.482], [0.0, 4.402, -7.498], [5.771, 1.093, -7.433], [1.987, 1.118, -7.451], [1.923, 1.11, -5.104], [0.0, 4.442, -5.104], [5.77, 1.11, -5.104], [3.846, 4.442, -5.104], [3.846, 2.221, -4.318], [1.923, 5.552, -4.318], [0.0, 2.221, -4.318], [-1.923, 5.552, -4.318], [3.846, 2.221, -1.963], [1.923, 5.552, -1.963], [0.0, 2.221, -1.963], [-1.923, 5.552, -1.963], [-1.923, 3.331, -1.178], [-3.846, 6.662, -1.178], [1.923, 3.331, -1.178], [0.0, 6.662, -1.178], [-1.923, 3.331, 1.178], [-3.846, 6.662, 1.178], [1.923, 3.331, 1.178], [0.0, 6.662, 1.178], [0.0, 4.442, 1.963], [1.923, 1.11, 1.963], [3.846, 4.442, 1.963], [5.77, 1.11, 1.963], [0.0, 4.442, 4.318], [1.923, 1.11, 4.318], [3.846, 4.442, 4.318], [5.77, 1.11, 4.318], [1.923, 5.552, 5.104], [3.846, 2.221, 5.104], [-1.923, 5.552, 5.104], [0.0, 2.221, 5.104], [1.836, 5.538, 7.428], [-0.083, 2.26, 7.471], [3.842, 2.217, 7.446], [-1.997, 5.612, 7.534], [1.9, 3.314, 8.112], [7.582, 0.05, 8.235], [0.011, 6.672, 8.363], [-1.966, 3.348, 8.421], [1.879, 6.324, 10.079], [-1.464, 5.317, 10.042], [5.137, 1.94, 10.25], [2.112, 3.806, 10.369], [-3.571, 6.409, 10.653], [-0.155, 3.772, 11.31], [1.155, 1.845, 11.428], [0.097, 6.577, 11.622], [5.118, 4.06, 11.792], [3.431, 2.388, 11.916], [6.435, 1.611, 12.52], [2.371, 5.214, 12.694], [-2.281, 6.399, 12.831], [-0.389, 4.377, 13.607], [1.458, 2.192, 14.134], [4.395, 0.564, 14.169], [4.287, 3.856, 14.243], [3.393, 6.628, 14.875], [-1.4, 6.119, 15.568], [-1.367, 2.711, 15.538], [1.438, 4.422, 15.569], [3.399, 2.204, 16.25], [4.365, 5.013, 16.962], [0.548, 1.638, 16.955], [1.507, 6.66, 16.941], [-0.439, 4.4, 17.682], [2.475, 3.824, 18.358], [2.464, 0.54, 18.364], [5.318, 2.206, 18.383], [3.418, 6.64, 19.058], [0.531, 2.769, 19.777], [0.548, 6.083, 19.75], [-2.326, 4.428, 19.765], [3.411, 2.22, 20.421], [6.326, 1.587, 21.22], [2.437, 4.973, 21.213], [-2.382, 6.632, 21.189]]}}, {"contact_face": "(111)", "contact_strains_percent": [5.6, 5.6], "area_angstrom2": 51.3, "formula": "Ir10Nb27Si64", "electron_barrier_eV": 0.25, "hole_barrier_eV": 0.87, "interface_energy_J_per_m2": 0.2, "rough_electron_barriers_at_the_semiconductors_upper_and_lower_faces_from_the_field_in_its_middle_eV": [0.49, 0.0], "depth_of_the_deepest_atom_whose_bonding_differs_from_the_bulks_angstrom": 3.9, "k_mesh": [4, 4, 1], "largest_force_eV_per_angstrom": 0.098, "relaxation_settled": true, "thickest_mixed_layer_angstrom": 2.3, "contact_atoms": 37, "contact_atoms_over_3.6_angstrom_from_the_semiconductors": 17, "structure_from_the_learned_potential": {"lattice_angstrom": [[7.693, 0.0, 0.0], [-3.846, 6.662, 0.0], [-1.624, -3.332, 36.182]], "species": ["Ir", "Nb", "Nb", "Nb", "Ir", "Nb", "Nb", "Nb", "Si", "Ir", "Si", "Si", "Si", "Si", "Si", "Si", "Si", "Nb", "Nb", "Si", "Si", "Si", "Si", "Si", "Si", "Si", "Si", "Si", "Si", "Si", "Si", "Si", "Si", "Si", "Si", "Si", "Si", "Si", "Si", "Si", "Si", "Si", "Si", "Si", "Si", "Si", "Si", "Si", "Si", "Si", "Si", "Si", "Si", "Si", "Si", "Si", "Si", "Si", "Si", "Si", "Si", "Si", "Si", "Si", "Si", "Si", "Si", "Nb", "Ir", "Si", "Si", "Si", "Si", "Si", "Si", "Ir", "Si", "Si", "Nb", "Nb", "Nb", "Ir", "Nb", "Nb", "Nb", "Ir", "Nb", "Nb", "Nb", "Ir", "Nb", "Nb", "Nb", "Ir", "Nb", "Nb", "Nb", "Ir", "Nb", "Nb", "Nb"], "cartesian_positions_angstrom": [[-0.191, 2.035, -15.213], [1.768, 4.198, -14.589], [4.573, 2.625, -14.519], [-3.142, 5.949, -14.482], [-0.206, 6.419, -14.025], [1.834, 1.875, -13.056], [-1.051, 3.648, -12.963], [6.4, 0.574, -12.963], [1.071, 5.086, -12.271], [3.626, 4.535, -12.156], [-1.832, 5.992, -12.055], [4.281, 1.971, -12.002], [0.033, 2.168, -11.107], [2.112, 3.424, -10.692], [3.69, 6.449, -10.632], [5.278, 3.714, -10.638], [4.933, 0.168, -10.59], [2.237, 0.914, -10.051], [-0.161, 4.667, -10.005], [1.928, 3.312, -8.321], [5.688, 3.316, -8.333], [3.855, 6.583, -8.293], [3.951, 0.023, -8.233], [5.858, 1.128, -7.472], [1.917, 1.073, -7.453], [3.822, 4.41, -7.444], [-0.04, 4.406, -7.442], [1.923, 1.11, -5.104], [0.0, 4.442, -5.104], [5.77, 1.11, -5.104], [3.846, 4.442, -5.104], [3.846, 2.221, -4.318], [1.923, 5.552, -4.318], [0.0, 2.221, -4.318], [-1.923, 5.552, -4.318], [3.846, 2.221, -1.963], [1.923, 5.552, -1.963], [0.0, 2.221, -1.963], [-1.923, 5.552, -1.963], [-1.923, 3.331, -1.178], [-3.846, 6.662, -1.178], [1.923, 3.331, -1.178], [0.0, 6.662, -1.178], [-1.923, 3.331, 1.178], [-3.846, 6.662, 1.178], [1.923, 3.331, 1.178], [0.0, 6.662, 1.178], [0.0, 4.442, 1.963], [1.923, 1.11, 1.963], [3.846, 4.442, 1.963], [5.77, 1.11, 1.963], [0.0, 4.442, 4.318], [1.923, 1.11, 4.318], [3.846, 4.442, 4.318], [5.77, 1.11, 4.318], [1.923, 5.552, 5.104], [3.846, 2.221, 5.104], [-1.923, 5.552, 5.104], [0.0, 2.221, 5.104], [1.887, 5.513, 7.442], [-0.061, 2.221, 7.458], [3.874, 2.238, 7.504], [-1.88, 5.617, 7.446], [7.657, -0.072, 8.246], [1.911, 3.304, 8.273], [3.898, 0.011, 8.298], [-1.954, 3.45, 8.36], [-0.081, 2.047, 10.042], [-1.765, 4.437, 10.564], [4.431, 2.605, 10.658], [3.862, 6.087, 10.594], [0.145, 5.958, 10.563], [2.094, 3.353, 10.653], [1.996, 0.923, 11.148], [5.235, 1.002, 12.141], [2.043, 5.277, 12.065], [-0.083, 3.579, 12.144], [4.527, 4.518, 12.42], [3.116, 2.452, 13.155], [0.069, 1.032, 12.995], [-0.955, 5.981, 13.04], [-1.772, 3.162, 14.099], [1.103, 3.732, 14.529], [4.948, 0.33, 14.615], [3.897, 5.458, 14.665], [1.996, 0.922, 15.267], [3.983, 3.137, 15.987], [-0.874, 4.825, 15.958], [-0.83, 1.552, 15.99], [2.019, 5.356, 16.715], [3.927, 0.926, 17.401], [-2.755, 5.968, 17.441], [1.098, 2.603, 17.401], [-1.816, 3.151, 18.12], [0.127, 5.387, 18.85], [6.809, 0.354, 18.818], [2.965, 3.717, 18.846], [2.043, 0.947, 19.557], [0.087, 3.172, 20.267], [4.919, 1.482, 20.28], [-2.782, 4.772, 20.234]]}, "structure_relaxed_in_r2scan": {"lattice_angstrom": [[7.693, 0.0, 0.0], [-3.846, 6.662, 0.0], [-1.59, -3.344, 36.142]], "species": ["Ir", "Nb", "Nb", "Nb", "Ir", "Nb", "Nb", "Nb", "Si", "Ir", "Si", "Si", "Si", "Si", "Si", "Si", "Si", "Nb", "Nb", "Si", "Si", "Si", "Si", "Si", "Si", "Si", "Si", "Si", "Si", "Si", "Si", "Si", "Si", "Si", "Si", "Si", "Si", "Si", "Si", "Si", "Si", "Si", "Si", "Si", "Si", "Si", "Si", "Si", "Si", "Si", "Si", "Si", "Si", "Si", "Si", "Si", "Si", "Si", "Si", "Si", "Si", "Si", "Si", "Si", "Si", "Si", "Si", "Nb", "Ir", "Si", "Si", "Si", "Si", "Si", "Si", "Ir", "Si", "Si", "Nb", "Nb", "Nb", "Ir", "Nb", "Nb", "Nb", "Ir", "Nb", "Nb", "Nb", "Ir", "Nb", "Nb", "Nb", "Ir", "Nb", "Nb", "Nb", "Ir", "Nb", "Nb", "Nb"], "cartesian_positions_angstrom": [[-0.198, 2.025, -15.217], [1.728, 4.209, -14.618], [4.552, 2.577, -14.528], [-3.158, 5.936, -14.487], [-0.237, 6.359, -14.026], [1.835, 1.911, -13.096], [-1.106, 3.59, -12.909], [6.405, 0.607, -12.963], [1.097, 5.048, -12.286], [3.662, 4.577, -12.157], [-1.82, 6.034, -12.098], [4.254, 1.941, -11.987], [0.096, 2.166, -11.143], [2.149, 3.434, -10.71], [3.729, 6.463, -10.666], [5.286, 3.682, -10.637], [4.942, 0.116, -10.622], [2.28, 0.915, -10.086], [-0.13, 4.635, -10.038], [1.96, 3.32, -8.337], [5.694, 3.345, -8.322], [3.863, 6.62, -8.312], [3.955, 0.004, -8.235], [5.85, 1.149, -7.466], [1.945, 1.088, -7.449], [3.826, 4.448, -7.45], [-0.012, 4.407, -7.445], [1.923, 1.11, -5.104], [0.0, 4.442, -5.104], [5.77, 1.11, -5.104], [3.846, 4.442, -5.104], [3.846, 2.221, -4.318], [1.923, 5.552, -4.318], [0.0, 2.221, -4.318], [-1.923, 5.552, -4.318], [3.846, 2.221, -1.963], [1.923, 5.552, -1.963], [0.0, 2.221, -1.963], [-1.923, 5.552, -1.963], [-1.923, 3.331, -1.178], [-3.846, 6.662, -1.178], [1.923, 3.331, -1.178], [0.0, 6.662, -1.178], [-1.923, 3.331, 1.178], [-3.846, 6.662, 1.178], [1.923, 3.331, 1.178], [0.0, 6.662, 1.178], [0.0, 4.442, 1.963], [1.923, 1.11, 1.963], [3.846, 4.442, 1.963], [5.77, 1.11, 1.963], [0.0, 4.442, 4.318], [1.923, 1.11, 4.318], [3.846, 4.442, 4.318], [5.77, 1.11, 4.318], [1.923, 5.552, 5.104], [3.846, 2.221, 5.104], [-1.923, 5.552, 5.104], [0.0, 2.221, 5.104], [1.894, 5.521, 7.454], [-0.075, 2.235, 7.444], [3.893, 2.266, 7.507], [-1.869, 5.642, 7.441], [7.67, -0.059, 8.262], [1.901, 3.303, 8.272], [3.903, 0.045, 8.308], [-1.935, 3.494, 8.346], [-0.128, 2.093, 10.065], [-1.741, 4.439, 10.584], [4.413, 2.58, 10.666], [3.869, 6.098, 10.626], [0.115, 5.985, 10.566], [2.065, 3.359, 10.666], [1.998, 0.93, 11.153], [5.348, 1.118, 12.2], [2.01, 5.313, 12.048], [-0.068, 3.545, 12.184], [4.532, 4.465, 12.413], [3.103, 2.419, 13.14], [0.161, 1.015, 13.032], [-0.968, 5.947, 13.054], [-1.771, 3.092, 14.112], [1.092, 3.675, 14.551], [4.947, 0.297, 14.624], [3.921, 5.357, 14.676], [2.063, 0.907, 15.29], [3.954, 3.093, 15.997], [-0.839, 4.79, 15.973], [-0.811, 1.459, 15.98], [2.017, 5.326, 16.716], [3.952, 0.898, 17.391], [-2.75, 5.909, 17.399], [1.105, 2.528, 17.409], [-1.796, 3.105, 18.105], [0.142, 5.349, 18.836], [6.836, 0.327, 18.802], [2.994, 3.704, 18.815], [2.061, 0.897, 19.507], [0.142, 3.136, 20.222], [4.904, 1.422, 20.234], [-2.755, 4.735, 20.211]]}}], "notes_on_the_results": {"notes": ["at electron barriers under 0.11 eV the Fermi level is inside r²SCAN's own conduction band, whose electrons may hold the barrier up", "in all of its cells the two crystals have mixed, so the interface isn't abrupt: the barrier there is that of the mixed layer found, and not of the contact's own crystal and face, and the interface energy includes the heat of that reaction, as far as this thin cell and short search let it go", "the search could add or remove atoms at the chemical potentials given, as if from a reservoir, and the interface energy includes what that gained; had the two crystals been their only source, with pure elements left over, the same cells would give 0.52 J/m², or less if those elements reacted in turn"]}, "run_times": ["structure search with the learned potential PET-MAD, 2 runs (101 to 104 atoms): 698 to 1,130 s each on 16 vCPUs (AMD EPYC).", "r²SCAN relaxation in our DFT code, 2 runs (101 to 104 atoms): 88 to 93 s each on 16 vCPUs (AMD EPYC).", "r²SCAN single point in our DFT code (104 atoms): 296 s on 16 vCPUs (AMD EPYC).", "r²SCAN single point in our DFT code (101 atoms): 61 s on 16 vCPUs (AMD EPYC)."]}